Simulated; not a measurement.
{"subject": "A step of wet etching: the Al–P bond of AlCl₂(H₂O)–PH₂, attacked in water by HF, with 3 further water molecules", "context": "The cluster is a free molecule that stands for one site of AlP, with no lattice to hold it. A metal starts with at most four neighbours here, fewer than it has in many solids, and so may react far more easily than its film. Its levels include its uptake of water, which is taken to be fast, so they aren't like for like with a nonmetal's. It can take up only the case's own few waters, which it shares with any second metal, so it may still have too few. The etchant is met in dilute HF. Clusters and etchants are crossed systematically, so this needn't be a workable etch, and one step's rate isn't a film's etch rate.", "cluster_smiles": "[OH2]->[Al:1]([Cl])([Cl])[PH2:2]", "etchant_smiles": "[FH:3]", "numbered_atoms": "1 is the centre, 2 leaves it, and 3 or an atom like it attacks. Protons on N, O, S and halogens are free to move, so the names are of the starting forms.", "total_charge": 0, "method": {"search": "A learned potential (OrbMol-v2), with a correction for the solvent that we fitted to DFT, searched at random for the complexes, intermediates and saddles, with protons passing directly or by way of the other molecules. It kept only paths on which the named etchant breaks the named bond, though a water may bind the centre too, and which leave the cluster's other bonds whole. So an attack by another of the molecules, on another bond or on a capping group may be faster. Most of that search ran on a quicker network that we taught to copy the potential, which then refined the lowest. A second search tried more of the waters on each metal, and other ways of sharing them and their protons, at the minima and saddles of the likelier paths, and a third did so again at those that then seemed to decide the barrier. DFT converged those that seemed clearly lower, and ωB97M-V chose among them. B3LYP-D4 binds each of a metal's ligands about 10 kJ/mol more weakly than ωB97M-V. That, and its liking for H₃O⁺, were then allowed for in choosing those forms, the paths and the side wells. All structures are closed shells, so no path by way of radicals, or of the solid's own electrons and holes, was searched.", "structures_and_vibrations": "B3LYP-D4 in PySCF, in a C-PCM continuum of water with SMD's radii (but at least 2 Å for metals), then converged the lowest candidates, followed each saddle downhill to both its ends by relaxations in short steps, and gave the vibrations, by differences of its forces. Its basis is def2-SVP on H to F, and def2-TZVP on heavier atoms without the main groups' f functions, with diffuse functions on N, chalcogens and halogens. Every structure, vibration and energy here is from DFT or beyond. ", "energies": "Final energies are single points by PySCF, in the def2-TZVPD basis with density fitting, in SMD's continuum of water at 25 °C, with SMD18's radii for Br and I and at least 2 Å for each metal. Elements past Kr have def2's scalar-relativistic core potentials, and there is no other relativity, no spin–orbit coupling and no counterpoise correction. The second continuum is C-PCM, with 1.2 times the van der Waals radii (1.32 Å for H, and at least 2.4 Å for metals) and no surface tensions. The values in a vacuum are on the same structures. There most ions with two or more negative charges don't bind their last electrons, which only the basis holds in. CCSD(T) is a composite estimate of its basis limit in a vacuum, with ωB97M-V's solvation energy added: Hartree–Fock in quadruple zeta, MP2's correlation extrapolated from triple and quadruple zeta (both by PySCF), and Psi4's DLPNO-CCSD(T) less its local MP2 in triple zeta, with its normal cut-offs, but for a tight one on pairs and looser ones on triples. The bases are jun-cc-pV(n+d)Z for H, B to F and Al to Cl, cc-pwCVnZ for the d block, and aug-cc-pwCVnZ less its highest diffuse shell for the heavier p block, with core potentials from Cu on. The d block's outer cores and the heavier p block's d shells are correlated, and other cores are frozen. On 14 small reactions of ours, the local approximation was 0.014 eV (0.6% of their mean size) from canonical CCSD(T) on average, and at most 0.04 eV (3%), and bound every complex a little too weakly.", "charges_and_bond_orders": "Charges, Wiberg's bond orders (both in intrinsic atomic orbitals) and frontier levels are ωB97M-V's in SMD. Atoms are numbered by their lines in that point's own structure, and angles are in degrees.", "free_energies": "A free energy adds to each method's energy the zero-point and thermal terms of a rigid rotor and harmonic oscillator, with Grimme's free-rotor entropy for soft modes, at 1 mol/L. Each state is the lowest arrangement that was found for it, with no symmetry number or entropy of conformers, so values are for one bond. Changes of conformer and of hydrogen bonds, the moves of protons away from an intermediate's centre or within the reactants' and products' complexes, and a metal's uptake of water are all taken to be fast.", "barriers_and_rates": "The barrier is the largest rise in free energy along the path, from the separate reactants, their complex, or any intermediate that is reached before that rise's top. B3LYP-D4, with estimated thermal terms, judges which minima off the path are so reached. But where such a minimum seemed deep enough to raise the barrier, and its way in lay within about 30 kJ/mol of that top, ωB97M-V at 25 °C settles it for all methods. Every method's barrier is along the path that is lowest by ωB97M-V, which needn't be its own lowest. Rates are Eyring's, with no tunnelling or recrossing. The continuum is that of pure water at 25 °C at every temperature, which is a rough stand-in for a hot or concentrated bath, and its own entropy is counted in the energy. Bringing molecules together costs a gas's entropy here, so a barrier from the separate reactants probably grows too fast with temperature, by roughly 15 kJ/mol in 100 K, and these rates give no reliable activation energy."}, "known_errors": "These calculations missed their check against measurements, in every method. On 31 measured rates of molecules in water, ωB97M-V's barriers are 13 kJ/mol (17%) off on average, which is over a hundredfold in rate. It orders 49 of 53 clearly different pairs of molecules' rates rightly, but its differences are about as far off as the measured ones are large. Against 19 etch rates of Si, Ge and their compounds, each taken as one site's barrier, it's 27 kJ/mol (30%) off, and orders only 16 of 21 clear pairs rightly, so it doesn't predict selectivities. Its 22 activation energies are 30 kJ/mol (51%) too low on average. No molecule tested an oxidation, fluoride's attack on Si, or any bond of Si or Ge but Si–O, and nothing tested HfO₂, ZrO₂, a low-k film or any III–V compound but AlN. For metals, ωB97M-V's barriers are 15 kJ/mol (29%) too low on average for eight exchanges on dissolved Al and Ga. Against nine etch rates of metals' oxides they are 44 (54%) too low, and order only 8 of 14 clear pairs rightly. In our own tests, three new searches in place of the one, with an earlier and less thorough way of following them up, moved 102 barriers by 4 kJ/mol (6%) on average, 13 of them by over 10, and by at most 26. Converging and vibrating the structures again in a triple-zeta basis on every atom moved 21 smaller cases' barriers by 1.2 kJ/mol (1.4%) on average, and by at most 4. The forces leave out the grid's response. Adding it, on a finer grid, moved 34 structures' free energies by 0.3 kJ/mol on average (0.4% of a typical barrier), and by at most 3.", "separate_reactants": {"about": "The zero of every level is the cluster alone at 1 mol/L, and the etchant together with its waters at 1 mol/L, each in the continuum. Its metal has taken up no more water there, so the other levels include any that it then binds.", "cluster": {"centre": "Al2", "centre's_charge": 1.02, "centre's_neighbours": [{"atoms": "Al2–P3", "group": "PH₂, which leaves", "length_ang": 2.335, "bond_order": 0.88, "charge": -0.32}, {"atoms": "Al2–O1", "group": "OH₂", "length_ang": 1.885, "bond_order": 0.38, "charge": -0.7, "hydrogen_bonds_accepted": 0, "angle_from_the_leaving_atom": 109}, {"atoms": "Al2–Cl4", "group": "Cl", "length_ang": 2.168, "bond_order": 0.79, "charge": -0.47, "hydrogen_bonds_accepted": 0, "angle_from_the_leaving_atom": 114}, {"atoms": "Al2–Cl5", "group": "Cl", "length_ang": 2.162, "bond_order": 0.8, "charge": -0.47, "hydrogen_bonds_accepted": 0, "angle_from_the_leaving_atom": 115}], "highest_filled_eV": -9.093, "lowest_empty_eV": 0.483}, "etchant_with_its_waters": {"molecules": "HF + 3 H₂O", "highest_filled_eV": -11.694}}, "mechanism": "binding first: the metal takes a new group, beside its waters or in place of one, and the bond breaks afterwards", "lowest_path_found": [{"point": "the reactants' complex", "molecules": "AlH₄POCl₂ + HF + 3 H₂O", "free_energy_at_25_C_kJ_per_mol": {"ωB97M-V": 4.9, "PBE0-D3(BJ)": -4.7, "r²SCAN-D4": -2.8, "LC-ωPBE-D3(BJ)": 0.7, "CCSD(T)": 6.9, "ωB97M-V in C-PCM": 0.4}, "energy_without_thermal_terms_by_ωB97M-V_kJ_per_mol": -51.5, "centre": "Al2", "centre's_charge": 1.02, "centre's_neighbours": [{"atoms": "Al2–P5", "group": "PH₂, which leaves", "length_ang": 2.349, "bond_order": 0.83, "charge": -0.33}, {"atoms": "Al2–O1", "group": "OH₂", "length_ang": 1.835, "bond_order": 0.42, "charge": -0.76, "hydrogen_bonds_accepted": 0, "angle_from_the_leaving_atom": 109}, {"atoms": "Al2–Cl3", "group": "Cl", "length_ang": 2.171, "bond_order": 0.79, "charge": -0.47, "hydrogen_bonds_accepted": 0, "angle_from_the_leaving_atom": 111}, {"atoms": "Al2–Cl4", "group": "Cl", "length_ang": 2.171, "bond_order": 0.79, "charge": -0.47, "hydrogen_bonds_accepted": 0, "angle_from_the_leaving_atom": 117}]}, {"point": "saddle 1", "what": "Between the two ends of its descents, H10 moves from O1 to O7, H14 moves from F6 to P5 and H15 moves from O7 to F6.", "unstable_mode_per_cm": "638i", "that_mode_mostly_changes": ["P5–H14", "F6–H14"], "free_energy_at_25_C_kJ_per_mol": {"ωB97M-V": 6.9, "PBE0-D3(BJ)": 9.0, "r²SCAN-D4": -1.9, "LC-ωPBE-D3(BJ)": 0.1, "CCSD(T)": 18.0, "ωB97M-V in C-PCM": -3.5}, "energy_without_thermal_terms_by_ωB97M-V_kJ_per_mol": -46.7, "centre": "Al2", "centre's_charge": 1.05, "centre's_neighbours": [{"atoms": "Al2–P5", "group": "PH₂, which leaves", "length_ang": 2.446, "bond_order": 0.65, "charge": -0.12}, {"atoms": "Al2–O1", "group": "OH₂", "length_ang": 1.938, "bond_order": 0.36, "charge": -0.72, "hydrogen_bonds_accepted": 0, "angle_from_the_leaving_atom": 94}, {"atoms": "Al2–Cl3", "group": "Cl", "length_ang": 2.317, "bond_order": 0.6, "charge": -0.57, "hydrogen_bonds_accepted": 0, "angle_from_the_leaving_atom": 96}, {"atoms": "Al2–Cl4", "group": "Cl", "length_ang": 2.297, "bond_order": 0.61, "charge": -0.57, "hydrogen_bonds_accepted": 0, "angle_from_the_leaving_atom": 91}, {"atoms": "Al2–O8", "group": "OH₂", "length_ang": 1.994, "bond_order": 0.32, "charge": -0.69, "hydrogen_bonds_accepted": 0, "angle_from_the_leaving_atom": 91}, {"atoms": "Al2–O9", "group": "OH₂", "length_ang": 1.99, "bond_order": 0.32, "charge": -0.69, "hydrogen_bonds_accepted": 0, "angle_from_the_leaving_atom": 175}], "other_changing_bonds": [{"atoms": "P5–H14", "length_ang": 1.715, "bond_order": 0.53}, {"atoms": "F6–H14", "length_ang": 1.156, "bond_order": 0.38}, {"atoms": "F6–H15", "length_ang": 1.686, "bond_order": 0.1}]}, {"point": "intermediate 1", "what": "an intermediate with the bond whole, and no new group other than water on the metal", "molecules": "AlH₉PO₃Cl₂⁺ + F⁻ + H₂O", "free_energy_at_25_C_kJ_per_mol": {"ωB97M-V": -72.4, "PBE0-D3(BJ)": -62.3, "r²SCAN-D4": -77.0, "LC-ωPBE-D3(BJ)": -77.6, "CCSD(T)": -63.1, "ωB97M-V in C-PCM": -84.5}, "energy_without_thermal_terms_by_ωB97M-V_kJ_per_mol": -137.3, "centre": "Al2", "centre's_charge": 1.1, "centre's_neighbours": [{"atoms": "Al2–P5", "group": "PH₃, which leaves", "length_ang": 2.556, "bond_order": 0.47, "charge": 0.24}, {"atoms": "Al2–O1", "group": "OH₂", "length_ang": 1.959, "bond_order": 0.34, "charge": -0.73, "hydrogen_bonds_accepted": 0, "angle_from_the_leaving_atom": 87}, {"atoms": "Al2–Cl3", "group": "Cl", "length_ang": 2.278, "bond_order": 0.64, "charge": -0.55, "hydrogen_bonds_accepted": 0, "angle_from_the_leaving_atom": 86}, {"atoms": "Al2–Cl4", "group": "Cl", "length_ang": 2.275, "bond_order": 0.65, "charge": -0.54, "hydrogen_bonds_accepted": 0, "angle_from_the_leaving_atom": 89}, {"atoms": "Al2–O7", "group": "OH₂", "length_ang": 1.92, "bond_order": 0.37, "charge": -0.72, "hydrogen_bonds_accepted": 0, "angle_from_the_leaving_atom": 178}, {"atoms": "Al2–O9", "group": "OH₂", "length_ang": 1.934, "bond_order": 0.35, "charge": -0.73, "hydrogen_bonds_accepted": 0, "angle_from_the_leaving_atom": 89}]}, {"point": "saddle 2", "what": "Between the two ends of its descents, Al2–F6 forms and H20 moves from F6 to O9.", "unstable_mode_per_cm": "160i", "that_mode_mostly_changes": ["Al2–F6", "F6–H20"], "free_energy_at_25_C_kJ_per_mol": {"ωB97M-V": -14.3, "PBE0-D3(BJ)": -7.0, "r²SCAN-D4": -19.9, "LC-ωPBE-D3(BJ)": -19.9, "CCSD(T)": -6.5, "ωB97M-V in C-PCM": -24.7}, "energy_without_thermal_terms_by_ωB97M-V_kJ_per_mol": -77.5, "centre": "Al2", "centre's_charge": 1.08, "centre's_neighbours": [{"atoms": "Al2–P5", "group": "PH₃, which leaves", "length_ang": 2.525, "bond_order": 0.51, "charge": 0.24}, {"atoms": "Al2–O1", "group": "OH₂", "length_ang": 1.911, "bond_order": 0.39, "charge": -0.73, "hydrogen_bonds_accepted": 0, "angle_from_the_leaving_atom": 167}, {"atoms": "Al2–Cl3", "group": "Cl", "length_ang": 2.195, "bond_order": 0.74, "charge": -0.49, "hydrogen_bonds_accepted": 0, "angle_from_the_leaving_atom": 94}, {"atoms": "Al2–Cl4", "group": "Cl", "length_ang": 2.221, "bond_order": 0.71, "charge": -0.5, "hydrogen_bonds_accepted": 0, "angle_from_the_leaving_atom": 86}, {"atoms": "Al2–F6", "group": "F", "length_ang": 2.663, "bond_order": 0.12, "charge": -0.7, "hydrogen_bonds_accepted": 2, "angle_from_the_leaving_atom": 82}, {"atoms": "Al2–O9", "group": "OH₂", "length_ang": 1.905, "bond_order": 0.37, "charge": -0.76, "hydrogen_bonds_accepted": 0, "angle_from_the_leaving_atom": 85}], "other_changing_bonds": [{"atoms": "F6–H20", "length_ang": 1.455, "bond_order": 0.18}, {"atoms": "O9–H20", "length_ang": 1.031, "bond_order": 0.64}]}, {"point": "intermediate 2", "what": "an intermediate with the bond whole, and a new group other than water on the metal", "molecules": "AlH₇PO₂Cl₂F + 2 H₂O", "free_energy_at_25_C_kJ_per_mol": {"ωB97M-V": -100.4, "PBE0-D3(BJ)": -83.9, "r²SCAN-D4": -98.3, "LC-ωPBE-D3(BJ)": -97.5, "CCSD(T)": -95.2, "ωB97M-V in C-PCM": -115.7}, "energy_without_thermal_terms_by_ωB97M-V_kJ_per_mol": -164.4, "centre": "Al2", "centre's_charge": 1.13, "centre's_neighbours": [{"atoms": "Al2–P5", "group": "PH₃, which leaves", "length_ang": 2.594, "bond_order": 0.43, "charge": 0.22}, {"atoms": "Al2–O1", "group": "OH₂", "length_ang": 1.979, "bond_order": 0.33, "charge": -0.72, "hydrogen_bonds_accepted": 0, "angle_from_the_leaving_atom": 85}, {"atoms": "Al2–Cl3", "group": "Cl", "length_ang": 2.288, "bond_order": 0.63, "charge": -0.55, "hydrogen_bonds_accepted": 0, "angle_from_the_leaving_atom": 85}, {"atoms": "Al2–Cl4", "group": "Cl", "length_ang": 2.286, "bond_order": 0.63, "charge": -0.55, "hydrogen_bonds_accepted": 0, "angle_from_the_leaving_atom": 85}, {"atoms": "Al2–F6", "group": "F", "length_ang": 1.761, "bond_order": 0.46, "charge": -0.64, "hydrogen_bonds_accepted": 1, "angle_from_the_leaving_atom": 177}, {"atoms": "Al2–O9", "group": "OH₂", "length_ang": 1.98, "bond_order": 0.33, "charge": -0.71, "hydrogen_bonds_accepted": 0, "angle_from_the_leaving_atom": 85}]}, {"point": "saddle 3", "what": "Between the two ends of its descents, Al2–P5 breaks.", "unstable_mode_per_cm": "56i", "that_mode_mostly_changes": ["Al2–P5"], "free_energy_at_25_C_kJ_per_mol": {"ωB97M-V": -105.1, "PBE0-D3(BJ)": -84.2, "r²SCAN-D4": -99.5, "LC-ωPBE-D3(BJ)": -97.2, "CCSD(T)": -98.6, "ωB97M-V in C-PCM": -119.0}, "energy_without_thermal_terms_by_ωB97M-V_kJ_per_mol": -162.6, "note": "By ωB97M-V, with the thermal terms, it lies under a neighbouring minimum, and so is no barrier from that side.", "centre": "Al2", "centre's_charge": 1.18, "centre's_neighbours": [{"atoms": "Al2–P5", "group": "PH₃, which leaves", "length_ang": 2.976, "bond_order": 0.25, "charge": 0.15}, {"atoms": "Al2–O1", "group": "OH₂", "length_ang": 1.914, "bond_order": 0.36, "charge": -0.73, "hydrogen_bonds_accepted": 0, "angle_from_the_leaving_atom": 81}, {"atoms": "Al2–Cl3", "group": "Cl", "length_ang": 2.245, "bond_order": 0.69, "charge": -0.54, "hydrogen_bonds_accepted": 0, "angle_from_the_leaving_atom": 178}, {"atoms": "Al2–Cl4", "group": "Cl", "length_ang": 2.283, "bond_order": 0.64, "charge": -0.55, "hydrogen_bonds_accepted": 0, "angle_from_the_leaving_atom": 80}, {"atoms": "Al2–F6", "group": "F", "length_ang": 1.738, "bond_order": 0.48, "charge": -0.68, "hydrogen_bonds_accepted": 0, "angle_from_the_leaving_atom": 80}, {"atoms": "Al2–O9", "group": "OH₂", "length_ang": 1.95, "bond_order": 0.34, "charge": -0.72, "hydrogen_bonds_accepted": 0, "angle_from_the_leaving_atom": 82}], "other_imaginary_modes_counted_as_real_per_cm": ["28i"]}, {"point": "the products' complex", "molecules": "AlH₂OCl₂F + H₃P + 3 H₂O", "free_energy_at_25_C_kJ_per_mol": {"ωB97M-V": -119.3, "PBE0-D3(BJ)": -110.3, "r²SCAN-D4": -121.1, "LC-ωPBE-D3(BJ)": -114.0, "CCSD(T)": -120.8, "ωB97M-V in C-PCM": -126.7}, "energy_without_thermal_terms_by_ωB97M-V_kJ_per_mol": -162.4, "centre": "Al2", "centre's_charge": 1.3, "centre's_neighbours": [{"atoms": "Al2–P5", "group": "PH₃, which leaves", "length_ang": 4.379, "bond_order": 0, "charge": 0.06}, {"atoms": "Al2–O1", "group": "OH₂", "length_ang": 1.795, "bond_order": 0.46, "charge": -0.78, "hydrogen_bonds_accepted": 0}, {"atoms": "Al2–Cl3", "group": "Cl", "length_ang": 2.147, "bond_order": 0.81, "charge": -0.46, "hydrogen_bonds_accepted": 0}, {"atoms": "Al2–Cl4", "group": "Cl", "length_ang": 2.15, "bond_order": 0.8, "charge": -0.47, "hydrogen_bonds_accepted": 0}, {"atoms": "Al2–F6", "group": "F", "length_ang": 1.703, "bond_order": 0.52, "charge": -0.63, "hydrogen_bonds_accepted": 1}], "imaginary_modes_counted_as_real_per_cm": ["7i"]}], "barrier": {"at_25_C_kJ_per_mol": {"ωB97M-V": 58.0, "PBE0-D3(BJ)": 55.3, "r²SCAN-D4": 57.1, "LC-ωPBE-D3(BJ)": 57.7, "CCSD(T)": 56.6, "ωB97M-V in C-PCM": 59.8}, "range_over_the_methods_kJ_per_mol": 4.5, "that_range_as_percent_of_ωB97M-V's_barrier": 8, "by_ωB97M-V_it_runs": "from intermediate 1 to saddle 2", "its_parts_by_ωB97M-V_kJ_per_mol": {"energy_in_a_vacuum": 68.9, "the_continuum": -9.1, "zero_point_energy": -1.7, "thermal_enthalpy": -0.4, "minus_T_times_entropy": 0.4}, "the_same_rise_by_the_structures'_B3LYP-D4_kJ_per_mol": 50.8}, "rates": [{"celsius": 25, "barrier_by_ωB97M-V_kJ_per_mol": 58.0, "log10_of_the_rate_per_second_with_1_mol_per_L_of_etchant": {"ωB97M-V": 2.6, "PBE0-D3(BJ)": 3.1, "r²SCAN-D4": 2.8, "LC-ωPBE-D3(BJ)": 2.7, "CCSD(T)": 2.9, "ωB97M-V in C-PCM": 2.3}}, {"celsius": 80, "barrier_by_ωB97M-V_kJ_per_mol": 58.3, "log10_of_the_rate_per_second_with_1_mol_per_L_of_etchant": {"ωB97M-V": 4.2, "PBE0-D3(BJ)": 4.6, "r²SCAN-D4": 4.4, "LC-ωPBE-D3(BJ)": 4.3, "CCSD(T)": 4.4, "ωB97M-V in C-PCM": 4.0}}], "net_reaction": {"about": "That bond's reaction with the neutral reagent, between separate molecules in the continuum with no explicit water, each at 1 mol/L but for water, which is pure. Against eight measured equilibria, ωB97M-V's net reactions are 28 kJ/mol (109%) too favourable for the four in which HF replaces a borate's OH, and 6 (47%) off on average for the rest. Against the NBS tables (Wagman et al., J. Phys. Chem. Ref. Data 11, Suppl. 2, 1982), ωB97M-V in SMD hydrates a lone HF 14 kJ/mol (43%) too weakly, and a water 4 kJ/mol (16%) too strongly, which by itself makes the side with HF too high.", "smiles": "F + [OH2]->[Al]([PH2])([Cl])[Cl] >> P + [OH2]->[Al]([F])([Cl])[Cl]", "free_energy_at_25_C_kJ_per_mol": {"ωB97M-V": -141.5, "PBE0-D3(BJ)": -125.9, "r²SCAN-D4": -142.6, "LC-ωPBE-D3(BJ)": -132.8, "CCSD(T)": -141.5, "ωB97M-V in C-PCM": -141.1}, "energy_without_thermal_terms_by_ωB97M-V_kJ_per_mol": -134.5}, "other_saddles_or_held_points": {"about": "These are the structures' own B3LYP-D4 energies, with no thermal terms, above the reactants' complex. None is on the paths above.", "list": [{"between": ["intermediate 2", "an intermediate with the bond whole, and a new group other than water on the metal"], "is_a_saddle": true, "energy_kJ_per_mol": -0.6, "changing_bonds_ang": ["O–H 1.29", "P–H 1.66"]}, {"between": ["intermediate 2", "a side reaction's product"], "is_a_saddle": true, "energy_kJ_per_mol": -0.4, "changing_bonds_ang": ["Al–P 2.60", "Al–F 2.46", "F–H 1.00", "O–H 1.46"]}, {"between": ["the reactants' complex", "an intermediate with the bond whole, and a new group other than water on the metal"], "is_a_saddle": true, "energy_kJ_per_mol": 30.2, "changing_bonds_ang": ["Al–F 2.39", "F–H 1.04", "O–H 1.36"]}]}, "starts_in_the_search": 9361, "series": ["AlCl₂(H₂O) bound to an element of group V, in which what changes is the group that leaves", "AlCl₂(H₂O)–PH₂ with each etchant"], "structures_ang": {"the separate cluster": ["O -0.726 -1.080 -0.603", "Al -0.418 0.683 -0.010", "P 1.607 0.749 1.151", "Cl -0.432 1.909 -1.798", "Cl -2.173 1.078 1.190", "H 0.024 -1.627 -0.903", "H -1.510 -1.335 -1.124", "H 1.312 -0.397 1.942", "H 2.316 0.019 0.155"], "the reactants' complex": ["O -0.801 1.024 0.685", "Al 0.083 2.066 -0.539", "Cl 1.400 3.305 0.662", "Cl -1.492 3.256 -1.442", "P 1.311 0.676 -1.980", "F -0.787 -2.852 -0.439", "O 1.341 -1.908 0.165", "O -2.463 -0.722 -0.199", "O 0.756 -0.322 2.346", "H -0.245 0.544 1.370", "H -1.486 0.346 0.330", "H 0.327 0.534 -2.994", "H 2.056 1.688 -2.640", "H 0.131 -2.454 -0.182", "H 1.201 -1.373 0.985", "H 1.573 -1.251 -0.527", "H -2.797 -0.470 -1.075", "H -1.922 -1.530 -0.349", "H 1.481 0.204 2.723", "H 0.333 -0.760 3.103"], "saddle 1": ["O 0.080 -0.728 -1.369", "Al -0.227 -0.704 0.544", "Cl 1.523 -2.206 0.770", "Cl -2.102 0.582 0.215", "P 1.128 1.298 0.918", "F 1.468 3.018 -1.351", "O -0.104 1.426 -2.803", "O -0.635 -0.848 2.491", "O -1.421 -2.286 0.367", "H -0.016 0.119 -1.927", "H -2.214 -2.180 -0.187", "H 2.366 0.991 1.526", "H 0.554 2.035 1.978", "H 1.378 2.364 -0.402", "H 0.451 2.093 -2.328", "H -1.007 1.778 -2.771", "H 0.122 -0.887 3.101", "H -1.236 -1.566 2.758", "H -1.008 -3.132 0.120", "H 0.900 -1.167 -1.649"], "intermediate 1": ["O 0.737 -0.084 -1.235", "Al -0.075 -0.914 0.343", "Cl -0.748 -1.684 2.378", "Cl -0.127 -2.900 -0.766", "P 2.304 -1.465 1.098", "F 0.379 2.373 -0.861", "O -1.847 -0.448 -0.232", "O -2.147 1.895 -1.288", "O 0.143 0.854 1.096", "H 0.499 -0.457 -2.099", "H 0.652 0.926 -1.283", "H 2.483 -2.769 1.600", "H 3.370 -1.410 0.176", "H -1.216 2.227 -1.163", "H 2.862 -0.718 2.156", "H -2.011 0.470 -0.649", "H -2.708 2.475 -0.750", "H -2.318 -1.105 -0.769", "H 0.215 1.620 0.428", "H -0.448 1.114 1.821"], "saddle 2": ["O 1.007 0.360 -1.260", "Al -0.005 1.010 0.225", "Cl 1.532 2.269 1.157", "Cl -1.245 2.277 -1.113", "P -1.745 1.483 1.993", "F -1.649 -1.020 -0.293", "O -0.626 -1.112 -2.648", "O 2.581 -1.474 -0.006", "O 0.237 -0.649 1.127", "H 0.447 -0.145 -1.940", "H 1.724 -0.271 -0.995", "H -3.062 1.053 1.743", "H -1.560 1.018 3.311", "H -1.186 -0.659 -3.297", "H -1.959 2.855 2.224", "H 2.710 -2.366 -0.367", "H 1.076 -1.117 0.888", "H 3.427 -1.235 0.407", "H -1.163 -1.154 -1.804", "H -0.543 -1.124 0.647"], "intermediate 2": ["O -0.626 -0.138 -1.183", "Al 0.531 -1.098 0.104", "Cl 2.200 -1.871 1.464", "Cl 0.069 -3.040 -1.010", "P 2.403 -0.770 -1.662", "F -0.766 -1.238 1.287", "O -2.564 0.584 2.083", "O -1.299 2.022 0.204", "O 0.982 0.741 0.683", "H -1.044 0.704 -0.855", "H -1.321 -0.676 -1.596", "H 3.241 -1.885 -1.859", "H 2.062 -0.496 -3.005", "H -3.457 0.269 1.875", "H 3.385 0.227 -1.470", "H -1.912 1.671 0.903", "H 0.247 1.412 0.643", "H -1.564 2.932 0.000", "H -1.963 -0.157 1.834", "H 1.396 0.807 1.559"], "saddle 3": ["O 0.397 -1.182 0.619", "Al -1.207 -0.785 -0.345", "Cl -0.548 -1.550 -2.350", "Cl -2.104 -2.678 0.562", "P -2.003 0.274 2.320", "F -2.736 -0.064 -0.748", "O 2.735 -0.225 0.054", "O 1.785 1.362 -1.981", "O -0.418 0.989 -0.524", "H 1.320 -0.819 0.385", "H 0.498 -2.101 0.913", "H -1.520 -0.407 3.464", "H -3.380 0.111 2.606", "H 2.569 0.335 -0.739", "H -1.885 1.582 2.854", "H 1.732 1.004 -2.883", "H -1.072 1.649 -0.805", "H 2.084 2.280 -2.081", "H 3.355 -0.912 -0.237", "H 0.398 1.137 -1.084"], "the products' complex": ["O 0.765 0.147 0.291", "Al -0.757 -0.371 1.089", "Cl -1.727 1.369 1.889", "Cl -2.018 -1.427 -0.295", "P -2.604 2.594 -1.552", "F -0.271 -1.423 2.337", "O 2.720 -1.478 0.097", "O 1.756 -3.257 1.904", "O 0.695 1.850 -1.640", "H 1.575 -0.486 0.205", "H 0.757 0.806 -0.489", "H -3.364 3.127 -2.625", "H -3.515 1.560 -1.228", "H 3.550 -1.103 0.433", "H 2.470 -2.193 0.740", "H 0.971 -2.718 2.127", "H 1.400 -4.069 1.509", "H -3.070 3.513 -0.578", "H -0.250 2.109 -1.720", "H 0.918 1.447 -2.495"]}, "run_times": ["search by a learned potential (OrbMol-v2) plus a model of solvation, 5 runs (11 to 20 atoms): 125 to 1,724 s each on 16 vCPUs (AMD EPYC).", "convergence of saddles, with the descents to their ends, by B3LYP-D4 in C-PCM water, in PySCF, 12 runs (20 atoms): 233 to 940 s each on 8 vCPUs (AMD EPYC, Intel Xeon).", "relaxation of the lowest candidates by B3LYP-D4 in C-PCM water, in PySCF, 4 runs (20 atoms): 220 to 490 s each on 8 vCPUs (AMD EPYC, Intel Xeon).", "vibrations by B3LYP-D4 in C-PCM water, in PySCF, 7 runs (20 atoms): 388 to 473 s each on 16 vCPUs (AMD EPYC, Intel Xeon).", "def2-TZVPD single points in PySCF, in four functionals in SMD water, and in ωB97M-V also in C-PCM and a vacuum, 16 runs (2 to 20 atoms): 11 to 607 s each on 4 vCPUs (AMD EPYC, Intel Xeon).", "search by a learned potential (OrbMol-v2) plus a model of solvation, 4 runs (2 to 9 atoms): 11 to 158 s each on 4 vCPUs (AMD EPYC).", "relaxation of the lowest candidates by B3LYP-D4 in C-PCM water, in PySCF, 9 runs (2 to 11 atoms): 12 to 137 s each on 4 vCPUs (AMD EPYC, Intel Xeon).", "vibrations by B3LYP-D4 in C-PCM water, in PySCF, 6 runs (2 to 11 atoms): 7 to 173 s each on 4 vCPUs (AMD EPYC, Intel Xeon)."]}